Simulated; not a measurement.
{"formula": "TmRuGa3", "space_group": "Pm-3m", "property": "electron–phonon coupling and superconductivity", "method": {"name": "Harmonic phonons and their coupling to the electrons by linear response in r²SCAN, without spin–orbit coupling, and then the isotropic Eliashberg equations, with an assumed μ* of 0.13, the conventional value (arXiv:cond-mat/9604124), which we take at the phonons' root mean square energy", "program": "our DFT code", "known_error": "In our tests on 39 superconductors it gave 0.3 to 5.5 times the measured transition temperature, and typically 1.3 times, on 20 its λ was typically 1.5 times the value inferred from experiment, and a few metals that hardly superconduct, or don't, got transitions of up to 12 K, but no crystal in those tests has 4f moments."}, "notes": ["The mesh of phonons stands for a supercell 13 Å wide. The electrons' smearing of 0.4 eV, with which the phonons were calculated, can hide a weak charge-density wave. For the sums over the Fermi surface, the phonons and their coupling were interpolated onto a much denser mesh.", "The 4f moments of Tm, which would break the pairs and could remove any transition, are left out.", "A transition temperature of zero means that none was found down to 0.1 K.", "Our own script gets the gap at 0 K, which is Δ and not 2Δ, from the isotropic transition by Mitrović's fit, the coherence length from that gap, and the penetration depth from λ and the plasma energy, as means over directions for a crystal without defects.", "The remaining notes are on the crystal's structure and ground state.", "Tm is calculated as trivalent, with its 4f electrons held in the core, so their moment and levels are left out. Its PAW file is pslibrary's, regenerated with an added f projector that was set by agreement with VASP."], "caution": "Some of these results are doubtful; see the notes after them.", "structure": {"cell": {"a": 6.331}, "sites": [["Tm", "3c", 0, 0.5, 0.5], ["Ru", "3d", 0.5, 0, 0], ["Ga", "1b", 0.5, 0.5, 0.5], ["Ga", "8g", 0.2119, 0.2119, 0.2119]], "relaxed_in": "r²SCAN", "starting_structure": "a measured one from the Crystallography Open Database"}, "values": {"electron_phonon_coupling_lambda": 0.37, "lambda_by_the_element_that_moves": {"Tm": 0.1, "Ru": 0.07, "Ga": 0.2}, "three_lowest_branches_share_of_lambda_percent": 18, "most_strongly_coupled_share_of_the_zone_that_gives_half_of_lambda_percent": 46, "superconducting_temperature_without_4f_moments_K": 0.11, "superconducting_temperature_at_other_mu_star_without_4f_moments_K": {"0.10": 0.31, "0.16": 0}, "superconducting_temperature_anisotropic_without_4f_moments_K": 0.13, "superconducting_temperature_by_mcmillans_formula_without_4f_moments_K": 0.13, "superconducting_temperature_by_allen_and_dynes_formula_without_4f_moments_K": 0.13, "superconducting_gap_without_4f_moments_meV": 0.016, "london_penetration_depth_without_4f_moments_nm": 62, "coherence_length_without_4f_moments_nm": 5000, "sommerfeld_coefficient_with_phonon_enhancement_mJ_per_K2_per_mol_of_formula_units": 5.1, "states_of_both_spins_at_fermi_level_per_eV_per_atom": 0.32, "plasma_energy_eV": 3.7, "root_mean_square_fermi_speed_1e6_m_per_s": 0.53, "coupling_weighted_logarithmic_mean_phonon_energy_meV": 13, "coupling_weighted_root_mean_square_phonon_energy_meV": 16, "lambda_times_mean_square_phonon_energy_meV2": 97, "phonon_energy_below_which_half_of_lambda_lies_meV": 14, "highest_phonon_energy_meV": 31}, "ground_state": {"method": "r²SCAN", "program": "our DFT code", "energy_above_hull_meV_per_atom": 0, "magnetic_order_without_4f_moments": "none"}, "notes_on_the_results": {"notes": ["The anisotropic transition temperature is from equations that let the gap vary over the Fermi surface, and follow the density of states away from the Fermi level. At a quarter of that temperature, the middle 90% of the states at the Fermi level have gaps of 0.015 to 0.022 meV, a spread of 35% of their mean. With a transition under 1 K, that spread is unsure, and isn't among the values.", "With an eighth of the points on the mesh for the Fermi surface, λ comes out within 1%, and the transition within 0.1 K. The full mesh's density of states is within 3% of the converged one. The phonons' own mesh wasn't refined."]}, "run_times": {"this_property": ["Our DFT code, r²SCAN single point, 2 runs (15 atoms): 7 s (54 k-points) and 21 s (500 k-points) on 4 vCPUs (AMD EPYC).", "Our DFT code, r²SCAN relaxation (15 atoms, 256 k-points, 2 steps): 8 s on 16 vCPUs (AMD EPYC).", "Our DFT code, r²SCAN DFPT electron–phonon coupling with its ground state, Boltzmann resistivity and Eliashberg equations (15 atoms, 6×6×6 k-mesh, 2×2×2 q-mesh, 14×14×14 fine k- and q-mesh): 22 min on 60 vCPUs (Intel Xeon).", "Together these used 22 vCPU-hours."]}}